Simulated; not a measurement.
{"material": "amorphous SiO₂/largely crystalline HfO₂ with an oxide layer of 50% Ca and 50% Sr", "family": "dipole layers between amorphous silica and largely crystalline hafnia", "design": {"dopant": "Sr", "codopant": "Ca", "share": 50}, "added_cations_1e14_per_cm2": {"Ca": 3.63, "Sr": 3.63}, "method": "Learned potentials made this structure. NEP89 quenched the two films, and PET-MAD relaxed them, and then, with every mass set to 25 u, melted the middle of the stack at 5000 K, held it at 3200 K for 4.5 ps, cooled it to 1400 K in 9 ps and then to 100 K, and relaxed it. r²SCAN at 500 eV (PAW, Γ point, dipole correction) then relaxed it for up to 12 steps, towards 0.12 eV/Å. Atoms tagged 0 stayed where the potentials put them, and those tagged 2 moved as one body. The undoped stacks' and crystalline oxides' values were calculated beforehand in the DFT code, with the same PAW files. A threshold shift is the vacuum step of a blank, which is the same stack with a layer of HfO₂, less this stack's.", "check_against_measurements": "This method missed its check: for six elements, differences between mean shifts were 0.32 V off, where 0.25 was allowed and predicting no change gives 0.44. That supports a large change's direction, and not its size. The other quantities are unchecked. No measured shift was compared for Ca. Measured with Sr alone, in other stacks: the most negative of five caps of unknown dose (Kirsch et al., Applied Physics Letters, 2008), whose shifts were 0.25 to 0.6 V in size (Sivasubramani et al., VLSI Symposium 2007).", "limits": "There is no silicon channel, gate metal or fixed charge, and the layer was put at the interface by hand. The potentials have no explicit long-range electrostatics. PET-MAD's energies favour large dipoles more than r²SCAN's do, so it probably exaggerates differences between layers. The slab's free faces can set its gap. The melt's height is fixed by an assumed volume for each oxide, which the added thickness mostly repeats.", "note": "This is one small glass. Its step scatters from glass to glass by 0.6 to 1.2 V, depending on the layer, so only the mean of many is a prediction. A state's shares are as the DFT code divides it among the atoms, and another division would give other shares.", "zero_of_the_shifts": "The blank only adds HfO₂ to HfO₂, which should shift nothing, yet its vacuum step lies 0.26 ± 0.05 V from that of the stack with no layer, for an unknown cause. So the zero of these shifts is unsure by about that much, and those from the blank were mostly more negative than the measured ones.", "threshold_shift_of_all_cells_V": {"mean": -1.178, "standard_error": 0.075, "cells": 127, "mean_from_the_stack_with_no_layer": -0.917}, "r2SCAN": {"vacuum_step_hafnia_less_silica_eV": -0.78, "slab_gap_eV": 3.815, "highest_filled_state_shares": {"Si": 0.0, "O": 0.95, "Hf": 0.04, "Ca": 0.0, "Sr": 0.01}, "lowest_empty_state_shares": {"Si": 0.07, "O": 0.55, "Hf": 0.24, "Ca": 0.09, "Sr": 0.06}, "threshold_shift_V": -0.613, "largest_force_left_eV_per_angstrom": 0.1, "dopants": {"Ca": {"effective_coordination_number": 5.11, "oxygen_bond_angstrom": 2.359, "share_of_its_oxygens_on_Si": 0.6, "share_of_its_oxygens_on_Hf": 0.5}, "Sr": {"effective_coordination_number": 5.0, "oxygen_bond_angstrom": 2.542, "share_of_its_oxygens_on_Si": 0.42, "share_of_its_oxygens_on_Hf": 0.58}}, "Si_O_Si_bridges": 43, "oxygens_on_one_Si": 10, "O_O_bonds": 0}, "structure_from_the_learned_potentials": {"cell_angstrom": [10.5, 10.5, 29.0], "elements": "Si O O O O O O O O O Si Si O Si O O O O O Si O O Si Si Si O O Si O O O O O Si Si Si Si O O O Si O Si O O Si O Si O O O O O O O Si Si O O Si O Si Si O O Si O O O O O Si Hf Hf O Hf Hf O O O Hf O Hf O O O O O O O O O O O Hf Hf O O O O O O O O O O O Hf O O O Hf O Hf Hf O Hf O O Hf O Hf Hf O O Hf O O Hf O O Hf Hf O Hf O O O Hf O Hf O O Hf Ca O O O Sr Ca O O O O Ca O Sr Sr Ca Sr", "tags": "0100100000001111101000011001101000111101010101101010101100100110000111101112121222122222222111221122211212211212121112121222111221112121111212211111111111111111", "positions_angstrom": [[1.001, 0.464, 6.311], [0.629, 9.562, 10.376], [0.733, 9.462, 5.685], [10.414, 1.648, 5.97], [0.279, 10.403, 13.941], [9.079, 9.995, 8.649], [3.467, 5.588, 7.524], [7.79, 6.24, 5.323], [2.524, 7.428, 5.698], [0.857, 7.606, 7.636], [3.625, 1.691, 6.775], [9.263, 5.832, 5.906], [0.916, 2.51, 14.483], [4.52, 8.636, 13.362], [5.271, 3.346, 11.4], [6.861, 1.428, 12.41], [7.593, 4.016, 12.26], [1.061, 4.887, 7.873], [4.327, 9.168, 9.707], [0.24, 6.236, 8.266], [2.949, 3.075, 7.262], [9.174, 3.035, 8.003], [0.988, 7.881, 6.034], [8.148, 5.287, 11.41], [1.499, 2.871, 10.523], [4.939, 6.402, 5.375], [7.831, 2.153, 5.945], [3.963, 3.034, 12.356], [0.343, 6.428, 9.853], [4.55, 7.909, 7.455], [4.929, 0.809, 10.763], [6.599, 3.22, 8.003], [0.977, 0.293, 7.917], [2.572, 4.368, 8.136], [6.821, 2.804, 11.533], [0.159, 0.101, 9.294], [0.494, 5.641, 11.277], [7.217, 8.939, 10.568], [10.41, 6.859, 5.313], [7.213, 6.56, 11.743], [3.802, 6.824, 6.49], [7.622, 2.365, 10.204], [9.294, 2.764, 6.379], [8.128, 4.803, 9.83], [5.089, 1.95, 6.107], [6.243, 7.639, 11.008], [2.577, 3.765, 9.633], [7.906, 3.385, 8.98], [2.551, 2.442, 11.722], [3.947, 0.714, 8.008], [3.128, 9.263, 12.919], [9.305, 6.053, 7.53], [0.571, 1.654, 9.972], [6.349, 5.993, 7.485], [0.504, 4.012, 11.09], [5.406, 0.673, 12.294], [7.565, 9.588, 8.979], [6.233, 4.165, 5.548], [1.659, 6.274, 12.131], [6.339, 5.727, 5.878], [6.504, 0.295, 8.753], [4.876, 0.076, 9.233], [10.404, 1.276, 14.823], [2.498, 0.951, 5.863], [7.126, 8.416, 7.96], [6.422, 2.822, 6.416], [9.533, 4.225, 5.654], [9.552, 5.789, 12.013], [5.686, 6.899, 9.711], [4.423, 1.646, 13.161], [5.048, 7.638, 12.141], [5.906, 7.376, 8.19], [1.604, 3.088, 19.561], [8.711, 2.816, 19.529], [5.335, 6.735, 18.972], [8.782, 7.022, 23.258], [5.277, 8.614, 19.484], [1.779, 8.277, 21.673], [3.478, 9.393, 20.005], [1.782, 0.302, 21.868], [3.531, 9.689, 22.157], [5.281, 8.277, 21.675], [6.742, 5.423, 18.375], [0.034, 5.873, 23.681], [3.531, 3.066, 23.628], [8.782, 5.55, 21.872], [0.031, 8.312, 23.63], [5.28, 3.026, 21.672], [7.027, 3.065, 23.628], [7.031, 8.315, 23.633], [3.533, 0.626, 23.682], [1.965, 1.524, 18.351], [2.801, 7.043, 18.25], [6.99, 4.364, 20.06], [3.532, 4.437, 22.157], [0.031, 9.687, 22.16], [10.466, 1.797, 19.898], [7.649, 5.115, 14.858], [0.032, 3.064, 23.626], [7.03, 0.625, 23.687], [1.782, 3.027, 21.672], [7.104, 9.22, 19.932], [1.608, 9.432, 17.817], [3.532, 5.875, 23.684], [3.532, 5.528, 15.819], [8.78, 8.277, 21.675], [5.283, 0.301, 21.868], [0.006, 0.517, 18.284], [3.38, 0.874, 15.848], [5.28, 5.551, 21.869], [4.598, 7.839, 14.752], [7.031, 9.688, 22.162], [0.07, 9.547, 20.014], [1.783, 7.022, 23.255], [5.415, 2.734, 19.554], [10.434, 4.337, 20.001], [8.236, 6.646, 15.869], [8.78, 0.301, 21.873], [7.082, 1.762, 19.872], [5.282, 1.772, 23.256], [8.607, 4.345, 17.935], [8.781, 1.773, 23.257], [5.281, 7.022, 23.258], [7.03, 5.876, 23.682], [3.524, 3.747, 19.927], [3.332, 0.121, 17.582], [0.311, 0.688, 16.291], [0.032, 0.625, 23.682], [1.782, 1.774, 23.255], [0.112, 7.038, 19.326], [10.228, 6.27, 16.257], [1.778, 8.23, 19.433], [7.03, 4.438, 22.157], [8.576, 8.23, 14.837], [0.032, 4.438, 22.156], [9.315, 9.372, 17.781], [8.938, 1.712, 17.87], [1.367, 4.209, 17.838], [8.933, 8.37, 19.392], [1.784, 5.552, 21.865], [10.344, 5.439, 18.126], [3.527, 8.316, 23.627], [8.78, 3.026, 21.673], [4.269, 7.048, 16.824], [0.048, 8.932, 15.885], [5.742, 3.769, 17.748], [8.245, 6.857, 18.153], [6.18, 6.398, 16.537], [7.745, 2.883, 16.068], [5.438, 5.64, 14.185], [4.612, 1.297, 18.517], [3.766, 4.185, 13.421], [5.689, 9.831, 13.156], [4.684, 9.018, 17.565], [2.398, 0.713, 13.812], [8.829, 1.477, 14.575], [8.51, 9.946, 13.142], [1.532, 4.932, 14.297], [2.453, 8.38, 10.861], [3.39, 3.258, 16.723]]}, "structure_after_r2SCAN": {"cell_angstrom": [10.5, 10.5, 29.0], "elements": "Si O O O O O O O O O Si Si O Si O O O O O Si O O Si Si Si O O Si O O O O O Si Si Si Si O O O Si O Si O O Si O Si O O O O O O O Si Si O O Si O Si Si O O Si O O O O O Si Hf Hf O Hf Hf O O O Hf O Hf O O O O O O O O O O O Hf Hf O O O O O O O O O O O Hf O O O Hf O Hf Hf O Hf O O Hf O Hf Hf O O Hf O O Hf O O Hf Hf O Hf O O O Hf O Hf O O Hf Ca O O O Sr Ca O O O O Ca O Sr Sr Ca Sr", "tags": "0100100000001111101000011001101000111101010101101010101100100110000111101112121222122222222111221122211212211212121112121222111221112121111212211111111111111111", "positions_angstrom": [[1.001, 0.464, 6.311], [0.58, 9.614, 10.391], [0.733, 9.462, 5.685], [10.414, 1.648, 5.97], [0.203, 10.59, 13.763], [9.079, 9.995, 8.649], [3.467, 5.588, 7.524], [7.79, 6.24, 5.323], [2.524, 7.428, 5.698], [0.857, 7.606, 7.636], [3.625, 1.691, 6.775], [9.263, 5.832, 5.906], [0.885, 2.684, 14.316], [4.428, 8.755, 13.252], [5.276, 3.411, 11.369], [6.807, 1.46, 12.363], [7.641, 3.997, 12.24], [1.061, 4.887, 7.873], [4.348, 9.174, 9.693], [0.24, 6.236, 8.266], [2.949, 3.075, 7.262], [9.174, 3.035, 8.003], [0.988, 7.881, 6.034], [8.145, 5.292, 11.409], [1.488, 2.906, 10.504], [4.939, 6.402, 5.375], [7.831, 2.153, 5.945], [3.94, 3.116, 12.307], [0.322, 6.465, 9.84], [4.55, 7.909, 7.455], [4.88, 0.863, 10.718], [6.599, 3.22, 8.003], [0.977, 0.293, 7.917], [2.572, 4.368, 8.136], [6.816, 2.836, 11.507], [0.136, 0.134, 9.285], [0.487, 5.689, 11.264], [7.216, 8.942, 10.555], [10.41, 6.859, 5.313], [7.189, 6.548, 11.706], [3.802, 6.824, 6.49], [7.626, 2.357, 10.19], [9.294, 2.764, 6.379], [8.132, 4.804, 9.821], [5.089, 1.95, 6.107], [6.233, 7.648, 11.002], [2.589, 3.796, 9.634], [7.906, 3.385, 8.98], [2.552, 2.451, 11.669], [3.947, 0.714, 8.008], [3.098, 9.415, 12.687], [9.305, 6.053, 7.53], [0.548, 1.7, 9.941], [6.349, 5.993, 7.485], [0.52, 4.063, 11.075], [5.343, 0.739, 12.256], [7.565, 9.588, 8.979], [6.233, 4.165, 5.548], [1.639, 6.379, 12.09], [6.339, 5.727, 5.878], [6.504, 0.295, 8.753], [4.877, 0.091, 9.228], [10.315, 1.49, 14.607], [2.498, 0.951, 5.863], [7.126, 8.416, 7.96], [6.422, 2.822, 6.416], [9.533, 4.225, 5.654], [9.547, 5.819, 12.002], [5.669, 6.906, 9.706], [4.398, 1.739, 13.124], [5.052, 7.675, 12.146], [5.906, 7.376, 8.19], [1.343, 3.309, 19.308], [8.448, 3.025, 19.29], [5.129, 6.913, 18.698], [8.506, 7.258, 23.011], [5.019, 8.775, 19.28], [1.502, 8.512, 21.427], [3.22, 9.633, 19.754], [1.506, 0.537, 21.622], [3.255, 9.924, 21.91], [5.005, 8.512, 21.429], [6.546, 5.599, 18.083], [-0.242, 6.108, 23.435], [3.255, 3.301, 23.382], [8.505, 5.785, 21.625], [-0.245, 8.548, 23.384], [5.004, 3.262, 21.425], [6.751, 3.3, 23.381], [6.755, 8.55, 23.386], [3.256, 0.861, 23.435], [1.718, 1.724, 18.139], [2.578, 7.258, 18.096], [6.729, 4.61, 19.806], [3.256, 4.673, 21.91], [-0.245, 9.923, 21.913], [10.203, 2.027, 19.666], [7.483, 5.31, 14.648], [-0.244, 3.3, 23.38], [6.754, 0.861, 23.44], [1.506, 3.263, 21.426], [6.833, 9.41, 19.675], [1.354, 9.624, 17.59], [3.256, 6.11, 23.438], [3.337, 5.7, 15.682], [8.504, 8.512, 21.429], [5.007, 0.537, 21.621], [-0.243, 0.73, 18.065], [3.185, 0.994, 15.668], [5.004, 5.787, 21.622], [4.331, 8.01, 14.655], [6.755, 9.923, 21.915], [-0.207, 9.775, 19.772], [1.507, 7.257, 23.009], [5.154, 2.981, 19.314], [10.169, 4.57, 19.751], [8.063, 6.858, 15.626], [8.504, 0.536, 21.626], [6.808, 2.001, 19.648], [5.006, 2.008, 23.009], [8.382, 4.529, 17.665], [8.505, 2.008, 23.01], [5.005, 7.258, 23.011], [6.754, 6.111, 23.435], [3.253, 3.981, 19.668], [3.102, 0.291, 17.42], [0.08, 0.903, 16.095], [-0.244, 0.86, 23.436], [1.506, 2.01, 23.009], [-0.14, 7.263, 19.108], [10.059, 6.493, 16.026], [1.514, 8.446, 19.222], [6.754, 4.674, 21.91], [8.436, 8.413, 14.566], [-0.244, 4.674, 21.91], [9.061, 9.571, 17.531], [8.661, 1.891, 17.655], [1.094, 4.401, 17.567], [8.676, 8.582, 19.139], [1.508, 5.788, 21.619], [10.096, 5.656, 17.909], [3.251, 8.551, 23.381], [8.504, 3.262, 21.427], [4.069, 7.228, 16.68], [-0.127, 9.128, 15.687], [5.511, 3.968, 17.481], [8.063, 7.034, 17.902], [5.997, 6.614, 16.286], [7.55, 3.009, 15.804], [5.235, 5.804, 14.106], [4.341, 1.553, 18.29], [3.676, 4.274, 13.34], [5.628, 9.902, 13.111], [4.468, 9.212, 17.367], [2.303, 0.84, 13.622], [8.768, 1.734, 14.276], [8.521, 10.107, 12.876], [1.342, 5.139, 14.29], [2.406, 8.41, 10.768], [3.181, 3.377, 16.497]]}, "run_times": ["melt and quench of 2 cells with the learned potential PET-MAD, 64 runs (160 atoms): 1,929 to 5,325 s each on 4 vCPUs (AMD EPYC, Intel Xeon).", "r²SCAN relaxation, 127 runs (160 atoms): 106 to 887 s each on 16 vCPUs (AMD EPYC, Intel Xeon).", "HSE06 single point, 4 runs (160 atoms): 398 to 723 s each on 16 vCPUs (AMD EPYC, Intel Xeon)."]}